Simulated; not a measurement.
{"formula": "LaNiZn", "space_group": "C2/m", "property": "orbital make-up of the electronic states", "method": {"name": "r²SCAN, with Löwdin's projections of the states", "program": "our DFT code", "known_error": "In our tests on 61 crystals, our DFT code and VASP agreed within 0.05 eV on a centre and 1 point on a share nine times in ten, but another choice of orbitals often changes a share by 10 to 60% of itself, and typically moves a centre by 0.1 eV, or by 0.3 for an early metal's d and 0.7 for a metal's p."}, "notes": ["Our DFT code projects the states on free atoms' orbitals, made orthogonal by Löwdin's method, and our own script averages over energy, so counts and shares are approximate.", "A shell's centre is the mean energy of the middle 80% of its filled states, over all its element's atoms, and its marks are the means around their 10% and 90% points. Its count includes its share of the bonds, so a formally empty shell has one too.", "In our tests against measurement (in arXiv:1505.05245 and arXiv:2007.11150), r²SCAN put the d states of Zn and Cd 1.6 to 3.2 eV too high.", "Energies are from the Fermi level, and states are counted down to −12 eV, or −17 for La 5d and Zn 3d. A shell may have gaps between its marks, so its centre is a mean and needn't be a level. Weight in a distant band can pull a mark far out, and the centre too.", "Densities of states are of both spins, and are converged to about 5%, except beside narrow peaks and in dips. Those at the Fermi level are averaged over about 0.1 eV, so beside a steep edge they take in its tail.", "The rest of the states lies in shells that aren't named, such as most elements' outer s, or in no orbital, as between the atoms. Most metals' empty p shells aren't projected on, so their neighbours' counts and shares take in part of that weight.", "The d shell of La is wide enough to take in part of the neighbours' states, so its weight in the filled states and at the Fermi level can be too high.", "The f shell of La is empty in the free atom, so its count is mixed in from other states, and its weight in the filled states and at the Fermi level depends much on the projection."], "structure": {"cell": {"a": 11.343, "b": 4.288, "c": 5.108, "beta": 100.26}, "sites": [["La", "4i", 0.1185, 0, 0.3105], ["Ni", "4i", 0.2085, 0, 0.8686], ["Zn", "4i", 0.3996, 0, 0.1917]], "relaxed_in": "r²SCAN", "starting_structure": "a calculated one from the Open Quantum Materials Database"}, "values": {"filled_shells": {"La 5d": {"electrons_per_atom": 2.6, "centre_eV": -2.14, "lower_mark_eV": -5.1, "upper_mark_eV": -0.3}, "La 4f": {"electrons_per_atom": 0.2, "centre_eV": -1.59, "lower_mark_eV": -3.6, "upper_mark_eV": -0.2}, "Ni 3d": {"electrons_per_atom": 8.9, "centre_eV": -2.0, "lower_mark_eV": -2.8, "upper_mark_eV": -1.1}, "Zn 3d": {"electrons_per_atom": 9.9, "centre_eV": -7.18, "lower_mark_eV": -7.3, "upper_mark_eV": -7.1}}, "states_at_the_fermi_level_per_eV_per_atom": 0.64, "mean_states_per_eV_per_atom_in_ranges_from_the_fermi_level": {"−1.5 to 0 eV": 0.82, "−0.3 to 0 eV": 0.57, "0 to 0.3 eV": 0.72, "0 to 1.5 eV": 0.74}, "shares_at_the_fermi_level_percent": {"La 5d": 47, "Ni 3d": 20, "La 4f": 6, "Zn 3d": 1, "the rest": 26}, "states_at_the_fermi_level_per_eV_per_atom_of_its_element": {"La 5d": 0.91, "La 4f": 0.12, "Ni 3d": 0.39, "Zn 3d": 0.011}}, "ground_state": {"method": "r²SCAN", "program": "our DFT code", "energy_above_hull_meV_per_atom": 0, "magnetic_order": "none"}, "notes_on_the_results": {"notes": ["Within 1.5 eV of the Fermi level the density of states, per eV and atom and averaged over about 0.1 eV, is highest (2.35) at the lower end of that range. Within 1.5 eV of the Fermi level it is lowest (0.56) at −0.20 eV."]}, "run_times": {"this_property": ["Our DFT code, r²SCAN single point with density of states (6 atoms, 567 k-points, 3,328-point k-mesh for the density of states): 37 s on 16 vCPUs (AMD EPYC)."]}}